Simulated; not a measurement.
{"formula": "SrCaTeSe", "space_group": "R3m", "property": "point defect", "of": {"defect": "Dy on Ca's site"}, "method": {"name": "HSE06 supercell at one k-point, with the atoms held where r²SCAN+rVV10 left them after a search in PBEsol, and corrected for its size, with the 4f electrons of Dy held in the core, as many as Dy³⁺ has", "program": "VASP 6.6.1, with our DFT code for the band gap and the permittivities, and pydefect 0.10.1 for the correction", "known_error": "This sort of defect wasn't checked systematically, but donors' levels deeper than 0.1 eV were 0.3 eV from measured ones on average, and anion vacancies' 0.5 eV; any level at which the 4f shell of Dy gains or loses an electron is missing, and so is any charge that needs one."}, "notes": ["Charges from +1 to −3 were calculated, in a supercell of 48 atoms whose images lie 11.8 Å apart. There, at one mean-value k-point, away from Γ, VASP relaxed 20 defect structures with PBEsol, and then, with r²SCAN+rVV10, the best at each charge that the defect held. A relaxation stops, often at its first step in the second functional, once it is predicted to gain under 4 meV more in the first or 8 meV in the second, and that gain is counted. One that runs out of steps may have up to 50 meV left. The size correction (after Kumagai and Oba) uses a static permittivity of 10.8 to 10.9 by axis.", "Only the nearest neighbours are listed, so longer bonds may be left out.", "The remaining notes are on the crystal's structure and ground state.", "The gap in r²SCAN+rVV10 is typically 20 to 30% too narrow, by our tests.", "With spin–orbit coupling a gap in r²SCAN+rVV10 is usually too narrow, so it needn't be nearer the real one than the gap without."], "caution": "Some of these results are doubtful; see the notes after them.", "values": {"host_band_gap_eV": 2.41, "stable_charges": [1, 0], "transition_levels": [{"charges": "+1/0", "above_valence_band_eV": 2.37, "below_conduction_band_eV": 0.04, "kind": "shallow donor"}]}, "structure": {"cell": {"a": 4.442, "c": 21.86}, "sites": [["Sr", "3a", 0, 0, 0], ["Ca", "3a", 0, 0, 0.4895], ["Te", "3a", 0, 0, 0.2401], ["Se", "3a", 0, 0, 0.7486]], "relaxed_in": "r²SCAN+rVV10", "starting_structure": "a calculated one from the Alexandria database"}, "ground_state": {"method": "r²SCAN+rVV10", "program": "our DFT code", "energy_above_hull_meV_per_atom": 42, "magnetic_order": "none"}, "notes_on_the_results": {"notes": ["VASP then ran HSE06 on two of the defect's structures and on the perfect cell, with the atoms held. Those are the states that were stable in r²SCAN or might become so, and the hybrid hasn't tested any other charge. The valence-band top is the perfect cell's highest level, moved by r²SCAN's step from its k-point to the true top, and the gap of 2.4 eV is HSE06's by our DFT code. These values leave out spin–orbit coupling, which narrows the ground state's gap by 0.24 eV.", "As the Fermi level rises through the gap, the defect's charge goes from +1 to 0. (+1/0) is shallow: no deeper state of its electron was found, and a hydrogen-like model with a calculated band mass of 0.38 free-electron masses binds it by roughly 0.043 eV. No negative state was found to be stable in the gap.", "Counting from the valence-band top, the study from r²SCAN+rVV10's energies, in the same gap, has (+1/0) shallow, about 0.043 eV from the conduction-band bottom by a hydrogen-like model.", "At a charge of +1, it has 3 Se at 2.92 Å and 3 Te at 3.09 Å, where Ca had 3 Se at 3.04 Å and 3 Te at 3.15 Å.", "The 4f electrons of Dy are held in the core, so any band edge, level or trapping that they would bring is left out. At a charge of −1 the extra electrons spread widely from each of the search's usual starting structures that settled in PBEsol, whose conduction band lies too low. So four distorted starting structures were relaxed again at a k-point where that band lies 0.27 eV higher. None gave a settled structure with those electrons localised in the gap. A DX centre isn't ruled out.", "A shallow level's depth isn't the hybrid's own, since the model takes its mass and permittivity from the study in r²SCAN. HSE06 often makes so wide a gap too narrow, by a few tenths of an eV or, in the widest, by over 2 eV, so levels may lie further from one edge or both than is given, and one just inside the true gap may be missed."]}, "run_times": {"this_property": ["Our DFT code, r²SCAN single point, 2 runs (4 atoms): 6 s (108 k-points) and 10 s (338 k-points) on 4 vCPUs (AMD EPYC).", "Our DFT code, r²SCAN single point with band energies, 2 runs (4 atoms, 108 k-points): 8 s (bands at 8 k-points) and 13 s (bands at 69 k-points) on 4 vCPUs (AMD EPYC).", "Our DFT code, HSE06 single point (4 atoms, 108 k-points): 14 s on 16 vCPUs (AMD EPYC).", "Our DFT code, r²SCAN single point with band energies (4 atoms, 196 k-points, bands at 4 k-points): 7 s on 4 vCPUs (AMD EPYC).", "Our DFT code, r²SCAN DFPT Γ-point phonons, permittivity and Born charges with their ground state (4 atoms, 108 k-points, further k-points of its own for the field's response): 47 s on 4 vCPUs (AMD EPYC).", "pydefect, finite-size charge corrections, 25 runs: 1 to 3 s each on 4 vCPUs (AMD EPYC), summing to 48 s.", "Its runs, timed or not, include those on the perfect crystal, and the semilocal search for the defect's structures."]}}